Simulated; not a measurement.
{"step": "AlH3(N(CH3)3)* → AlH2(N(CH3)3)* + H*", "covered_by": "CO*, 8 in the cell, or 7.4 a nm²", "face": "RuAl(100)", "about": "Part of a network of reactions for the thermal atomic layer deposition of RuAl on itself. The slab was cut from the crystal at rev-vdW-DF2's lattice (a = 2.993 Å), and is 8.8 Å thick, with its lowest 57% of atoms held and Al outermost. In rev-vdW-DF2 it had the lowest surface energy of 8 endings of 5 low-index faces that aren't polar, each in its smallest cell, at chemical potentials midway between those of the film's equilibria with its two neighbouring solids. In rev-vdW-DF2's tests of this slab with Cl, CO and an adatom, a finer k-mesh than the energies' moved an energy of adsorption by up to 0.02 eV (0.9%), a wider cell (where the site was the same) by 0.02 eV (0.9%), and more held layers by 0.02 eV (1.2%), where the percentages are of those energies' mean size.", "method": "Plane-wave PAW DFT in our DFT code. rev-vdW-DF2 made the structures and vibrations, from starts that learned potentials proposed, and r²SCAN+rVV10, optB88-vdW and RPBE are single points on those structures. optB88-vdW is close kin to rev-vdW-DF2, so their agreement shows little. RPBE has no dispersion, so it binds large fragments too weakly, to the slab and to each other. A star marks what is adsorbed. Energies are electronic, with no zero-point energy unless they say so. PET-MAD ran with D3 dispersion. The slab is Al48Ru36, with its lowest 48 atoms held, in a cell of 1.07 nm² by 27.5 Å, with a dipole correction. Its k-mesh is 2×2 shifted for structures and 3×3 for energies, which are extrapolated from a Gaussian smearing of 0.2 eV. Each energy had a search for lower electronic states. rev-vdW-DF2's also tested for a magnet, and the other methods have spin only where it found one. In a bond or a structure the slab's atoms are marked (s) and the layer's (l), and z is from the slab's highest atom under the layer alone. Atoms count as bonded within 1.22 times the sum of their covalent radii plus 0.1 Å, and hollows of different stacking aren't told apart. Wavenumbers are with the slab held still, so by the reduced mass the stretch of a bond to one of its atoms is too low, by up to about half where that atom is much the lighter. The layer is held still too, so the stretch of a heavy atom's bond to one of its light atoms can be several times too low. The layer's copies are spectators, and whatever the equation names is added to them. Every structure has that same count, which stay whole on the slab but are arranged anew, and its energy is taken against the layer alone, as its own search arranged it, which needn't be the lowest way. What is added can squeeze the spectators into the rest of a small cell, which can cost more than on a wide face at this coverage. Only a metal atom that is added, bare or in a complex, may bond to spectators, and not if one of its ligands is their like. Any other bond to one counts as another species, and so as another step. Whether such a layer would form, or last at a process's temperature, isn't tested here. Each reactant and product is at its lowest found, in a cell of its own with the whole layer. But AlH3(N(CH3)3)* was sought by landing the free molecule, so a lower form may lie behind a barrier. A path may pass through such a form, and the values still count from the given one.", "the_layer_alone_in_rev-vdW-DF2": {"copies_by_their_bonds": {"C to 1 Al": 8}}, "search": "The learned potential PET-MAD began 18 scans and 40 guesses with the bonds half made, tried tops in 64 further arrangements of the spectators, and refined the lowest. DFT tried 3 of its lowest paths, and a lower one may exist. Moves between sites, of the spectators too, are taken to be faster than the step.", "known_errors": ["Against 15 barriers of small molecules on Ru, Rh, Ir and NiAl, derived from measurements (three are those of functionals that match molecular beams, one of them RPBE), the mean absolute error was 0.41 eV (46% of the mean size) in rev-vdW-DF2, 0.50 (55%) in r²SCAN+rVV10, 0.35 (39%) in optB88-vdW and 0.16 (18%) in RPBE. On average rev-vdW-DF2 put the 7 from the gas 0.56 eV (77%) too low, the 5 splittings on the surface 0.29 eV (31%) too low and the 3 recombinations 0.28 eV (22%) too high. In rev-vdW-DF2, 29 differences between them of over 0.2 eV (0.87 on average) were 58% off, and 86% had the right sign. So rev-vdW-DF2 missed our pass mark (0.2 eV and 25%, with differences under 50% off and 85% right in sign). RPBE met it. Trends between faces are barely tested. No measured case had a halogen, a precursor or a large ligand, or was on Mo or a silicide.", "In all 26 whole reactions that were checked against tabulated enthalpies (of metal halides, carbonyls and RuO₄), all four methods put the way from the gaseous precursor to the film too far uphill, by a mean 1.6 to 1.9 eV a molecule (47% to 57% of the mean size). Their spread doesn't show this error, and how it's shared among the steps is unknown.", "That check is of clean faces. Among spectators only two values were checked, water's binding among O on Ru and CO's barrier to burning among O on Rh (with 0.44 of a layer, against the measured 0.5), and the mean absolute error was 0.18 eV (20% of the mean size) in rev-vdW-DF2, 0.33 (37%) in r²SCAN+rVV10, 0.18 (21%) in optB88-vdW and 0.27 (30%) in RPBE. These are too few for a pass.", "A lower arrangement may exist. A fragment that is no step's reactant has seldom had such a start.", "Of 161 random states and tops on covered faces, a search twice as long from another seed found one lower by over 0.1 eV for 29 (18%), by 1.12 eV at most, and only a higher one for 25. It found one for 1 of the 2 that had none.", "In 14 random cases with no spin in the narrower cells, VASP's r²SCAN+rVV10 gave the saddles' heights over their two ends within 0.008 eV of this program's on average (1.0% of their mean size), and 0.04 eV at worst."], "outcome": "The top is a saddle that was converged on DFT's forces, with a negative curvature along its mode. DFT relaxations from its two sides gave the structures before and after it. Those could stop at 0.05 eV/Å, so either may be a shelf and no true minimum.", "top_above_the_reactants_eV": {"covered": {"rev-vdW-DF2": 1.12, "r²SCAN+rVV10": 1.15, "optB88-vdW": 1.17, "RPBE": 1.23, "range": "0.11 eV, 9% of their mean size (0.05 eV without RPBE)"}, "clean": {"rev-vdW-DF2": 0.88, "r²SCAN+rVV10": 1.01, "optB88-vdW": 0.86, "RPBE": 0.84}}, "top_above_the_free_molecule_eV": {"covered": {"rev-vdW-DF2": -1.35, "r²SCAN+rVV10": -1.57, "optB88-vdW": -1.38, "RPBE": 0.3, "range": "1.87 eV, 163% of their mean size (0.22 eV without RPBE)", "signs": "differ, but only by RPBE's"}, "clean": {"rev-vdW-DF2": -1.23, "r²SCAN+rVV10": -1.32, "optB88-vdW": -1.21, "RPBE": -0.44}}, "rise_of_the_top_from_the_clean_face_eV": {"rev-vdW-DF2": -0.12, "r²SCAN+rVV10": -0.25, "optB88-vdW": -0.17, "RPBE": 0.74, "range": "0.99 eV, 309% of their mean size (0.13 eV without RPBE)", "signs": "differ, but only by RPBE's"}, "entrance": "PET-MAD pressed the molecule through the layer onto the slab and lifted it off in several ways, and DFT relaxed only the highest point of the lowest one or two, with the height of its centre held and springs that keep its bonds from stretching far, which can raise it. A point whose layer then moved by over 0.8 Å is passed over, so the easiest way in may be lower. It lay 3.4 Å from the slab, and at -0.36 eV against the free molecule in rev-vdW-DF2. So no clear barrier over the gas was seen, but the potential may hide one further in. The layer moved by up to 0.3 Å in that relaxation, so a point further in may lie higher.", "rates": {"about": "By transition-state theory, at kT/h over the highest in free energy of the top and the two sides, with no tunnelling, diffusion or count of equivalent paths. Where two fragments meet, a constant is per site, and is to be multiplied by both coverages. The adsorbate's atoms vibrate harmonically on a rigid slab, with imaginary modes and those under 50 cm⁻¹ raised to that, which understates the entropy of what is loosely bound. They leave out the layer's own vibrations and the entropy of its arrangements. The products apart have no energy here, so no rise to them is counted.", "°C": [200, 300, 400], "forward": {"rev-vdW-DF2_zero_point_change_to_the_top_eV": -0.09, "rev-vdW-DF2_prefactor_over_the_top_at_300_°C_per_s": "1.6e+13", "log10_rate_constant_per_s": {"rev-vdW-DF2": [2.1, 4.1, 5.6], "r²SCAN+rVV10": [1.8, 3.8, 5.3], "optB88-vdW": [1.6, 3.7, 5.2], "RPBE": [1.0, 3.2, 4.7], "range": [1.1, 0.9, 0.9], "range_without_RPBE": [0.5, 0.4, 0.4]}}, "from_the_gas": {"about": "Of an ideal gas that is trapped at every collision, and then either leaves or takes this step, on 15 sites a nm². It assumes a free way to where the path begins, which may be a ready hole in the layer, so the real chance may be orders of magnitude lower.", "collisions_per_site_and_s_at_10_Pa": [8600.0, 7800.0, 7200.0], "log10_chance_per_collision_if_the_way_in_is_free": {"rev-vdW-DF2": [0.0, 0.0, 0.0], "r²SCAN+rVV10": [0.0, 0.0, 0.0], "optB88-vdW": [0.0, 0.0, 0.0], "RPBE": [-8.8, -8.1, -7.6], "range": [8.8, 8.1, 7.6], "range_without_RPBE": [0.0, 0.0, 0.0]}}}, "in_rev-vdW-DF2": {"apart": {"AlH3(N(CH3)3)*": "Al to 4 Al and 1 Ru; H to 1 Al (×3)"}, "along_the_path": {"before": {"eV_against_the_top_on_the_structures_mesh": -1.16, "parting_Al1–H16_Å": 1.8, "bonded": "Al to 4 Al and 1 Ru; H to 1 Al (×3)"}, "top": {"eV_against_the_top_on_the_structures_mesh": 0.0, "parting_Al1–H16_Å": 2.68, "bonded": "Al to 4 Al and 1 Ru; H to 1 Al (×3)"}, "after": {"eV_against_the_top_on_the_structures_mesh": -0.67, "parting_Al1–H16_Å": 3.21, "bonded": "Al to 4 Al and 1 Ru; H to 1 Al (×2); H to 1 Ru"}}, "at_the_top": {"bonds_to_the_slab_Å": {"Al1–Al(s)": [2.57, 2.62, 2.83, 2.92], "Al1–Ru(s)": [2.67], "H15–Al(s)": [1.78], "H16–Al(s)": [1.75], "H17–Al(s)": [1.79]}, "own_bonds_Å": {"Al1–N6": 2.06, "C2–N6": 1.49, "N6–C7": 1.49, "N6–C11": 1.49, "Al1–H15": 1.75, "Al1–H17": 1.72}, "bader_charge_e": -0.6, "bader_charges_e": {"Al1": 1.65, "C2": 0.28, "N6": -1.15, "C7": 0.28, "C11": 0.28}, "work_function_eV": {"the_layer_alone": 4.66, "with_it": 3.73}, "wavenumbers_cm-1": "871i 60 79 88 129 161 170 229 258 274 290 296 350 405 426 506 523 624 697 798 971 982 1034 1073 1077 1210 1213 1226 1233 1251 1303 1311 1383 1388 1390 1422 1428 1429 1432 1451 1453 1461 2938 2941 2944 3025 3026 3033 3060 3062 3071", "to_the_nearest_spectators_Å": ["H16–C(l) 2.27", "H14–O(l) 2.43", "H4–O(l) 2.49"], "structure_Å": "Al1 0.00 0.00 1.48; C2 0.16 -1.78 3.76; H3 -0.85 -2.10 3.49; H4 0.90 -2.34 3.18; H5 0.33 -1.98 4.83; N6 0.30 -0.33 3.49; C7 -0.73 0.42 4.27; H8 -0.57 0.23 5.35; H9 -0.63 1.49 4.07; H10 -1.73 0.08 3.98; C11 1.65 0.14 3.90; H12 1.81 -0.08 4.97; H13 1.73 1.22 3.73; H14 2.42 -0.38 3.31; H15 -1.66 -0.48 1.70; H16 2.08 1.60 0.96; H17 -0.23 1.69 1.70; Ru(s) 0.17 -0.18 -1.17; Al(s) 2.37 0.20 -0.04; Al(s) -2.04 -0.64 -0.03; Al(s) 0.61 -2.37 -0.11; Al(s) -0.32 2.03 -0.06; C(l) 3.89 2.51 1.99; O(l) 4.65 -1.34 3.13; O(l) 2.91 -3.82 3.14"}}, "run_times": ["a search for a fragment's layers with the learned potential PET-MAD (132 atoms): 3,800 s on 16 vCPUs (AMD EPYC).", "anneals by molecular dynamics, and relaxations with a learned potential, and not DFT (100 atoms): 120 s on one shared H100.", "relaxations with a learned potential, and not DFT (100 atoms): 2 s on one shared H100.", "rev-vdW-DF2 relaxation of a slab in our DFT code, 5 runs (100 atoms): 58 to 182 s each on 16 vCPUs (AMD EPYC).", "rev-vdW-DF2 single point on a slab in our DFT code, with a search for lower electronic states, 4 runs (100 to 117 atoms): 39 to 506 s each on 16 vCPUs (AMD EPYC, Intel Xeon).", "a search for a fragment's poses with the learned potential PET-MAD (101 atoms): 1,274 s on 16 vCPUs (AMD EPYC).", "a search for a step's saddles with the learned potential PET-MAD, 2 runs (101 to 117 atoms): 1,326 to 2,837 s each on 16 vCPUs (AMD EPYC, Intel Xeon).", "a search for a fragment's poses among spectators with the learned potential PET-MAD (117 atoms): 1,470 s on 16 vCPUs (Intel Xeon).", "rev-vdW-DF2 search for a saddle and its ends in our DFT code, with the learned potential PET-MAD choosing the steps (117 atoms): 1,695 s on 16 vCPUs (Intel Xeon).", "r²SCAN+rVV10 single point on a slab in our DFT code, with a search for lower electronic states, 2 runs (100 to 117 atoms): 150 to 363 s each on 16 vCPUs (AMD EPYC, Intel Xeon).", "optB88-vdW single point on a slab in our DFT code, with a search for lower electronic states, 2 runs (100 to 117 atoms): 82 to 86 s each on 16 vCPUs (Intel Xeon).", "RPBE single point on a slab in our DFT code, with a search for lower electronic states, 2 runs (100 to 117 atoms): 31 to 36 s each on 16 vCPUs (AMD EPYC).", "rev-vdW-DF2 force constants of an adsorbate by finite differences in our DFT code, 3 runs (117 atoms): 354 to 1,674 s each on 16 vCPUs (AMD EPYC, Intel Xeon)."]}